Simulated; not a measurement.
{"formula": "Ag", "space_group": "Fm-3m", "property": "dilute substitutional solute", "of": {"solute": "Sc"}, "method": {"name": "r²SCAN supercell, relaxed in a fixed cell and corrected for its strain", "program": "dft", "known_error": "In pure non-magnetic metals, plain r²SCAN missed 22 measured heats of solution by 0.13 eV on average and up to 0.5, 32 changes of volume by 0.6 Å³ and up to 3.8, with transition metals' the worst, and 18 bindings with a vacancy by 0.07 eV and up to 0.2, and all three heats at saturation were 0.3 to 0.7 eV too high."}, "notes": ["One atom of Sc took the place of one of Ag in a supercell of 48 atoms that repeats every 10.1 Å, and the atoms were relaxed in the fixed cell.", "No site between the atoms was calculated. Each relaxation kept its starting symmetry, so a lower form with less would have been missed. Zero-point motion and the entropy of vibrations are left out."], "values": {"replaces": "Ag", "heat_of_solution_from_its_element_eV": -0.51, "heat_of_solution_at_saturation_eV": 0.42, "change_of_volume_Å3_per_solute_atom": 3.4, "strongest_binding_with_a_neighbouring_vacancy_eV": -0.05}, "structure": {"cell": {"a": 4.105}, "sites": [["Ag", "4a", 0, 0, 0]], "relaxed_in": "r²SCAN", "starting_structure": "a measured one from the Crystallography Open Database"}, "ground_state": {"method": "r²SCAN", "program": "dft", "energy_above_hull_meV_per_atom": 0, "magnetic_order": "none"}, "notes_on_the_results": {"notes": ["Its heat of solution is −0.51 eV, counted from hcp Sc (space group P6_3/mmc, ferromagnetic in r²SCAN, unlike the real metal; the moments lower it by about 40 meV per atom), so dissolving it gives off heat. At saturation the heat is 0.42 eV, with a chemical potential, counted from the element at 0 K, of −0.93 eV for Sc, in equilibrium with solid ScAg₄ from the Materials Project. The higher that is, the less dissolves.", "Relaxing moves the nearest atoms: 12 Ag by 0.02 Å outwards on average. By the cell's stress and the host's bulk modulus, each atom of Sc would swell the crystal by 3.4 Å³, or 20% of a mean atom's volume. The Sc has next to no moment.", "Its binding energy with a vacancy of Ag at 2.90 Å is −0.05 eV, so they repel. There the Sc moves 0.13 Å towards the empty site. That is counted from the solute and the vacancy in cells of their own, with every cell corrected for its strain."]}, "run_times": {"this_property": ["Choice of a supercell: 3 s on 16 vCPUs (AMD EPYC).", "r²SCAN single point, 3 runs (1 atom, 8,640 k-points): 38 to 40 s each on 4 vCPUs (AMD EPYC), summing to 2.0 min.", "r²SCAN single point, 7 runs: from 73 s (48 atoms, 3×3×3 k-mesh, spin-polarised) to 6.0 min (47 atoms, 180 k-points) on 16 vCPUs (AMD EPYC), summing to 18 min.", "r²SCAN relaxation in a fixed cell, 6 runs (3×3×3 k-mesh): from 33 s (48 atoms, 3 steps) to 92 s (47 atoms, 4 steps) on 16 vCPUs (AMD EPYC), summing to 5.5 min.", "Together these used 6.4 vCPU-hours.", "Its runs, timed or not, include those on the perfect crystal, but not any shared ones behind its elements' energies and its competing phases."]}}